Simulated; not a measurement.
{"formula": "Hf3TiSb2As2", "space_group": "P3m1", "property": "orbital make-up of the electronic states", "method": {"name": "r²SCAN, with Löwdin's projections of the states", "program": "our DFT code", "known_error": "In our tests on 61 crystals, our DFT code and VASP agreed within 0.05 eV on a centre and 1 point on a share nine times in ten, but another choice of orbitals often changes a share by 10 to 60% of itself, and typically moves a centre by 0.1 eV, or by 0.3 for an early metal's d and 0.7 for a metal's p."}, "notes": ["Our DFT code projects the states on free atoms' orbitals, made orthogonal by Löwdin's method, and our own script averages over energy, so counts and shares are approximate.", "A shell's centre is the mean energy of the middle 80% of its filled states, over all its element's atoms, and its marks are the means around their 10% and 90% points. Its count includes its share of the bonds, so a formally empty shell has one too.", "Energies are from the Fermi level, and states are counted down to −17 eV. A shell may have gaps between its marks, so its centre is a mean and needn't be a level. Weight in a distant band can pull a mark far out, and the centre too.", "Densities of states are of both spins, and are converged to about 5%, except beside narrow peaks and in dips. Those at the Fermi level are averaged over about 0.1 eV, so beside a steep edge they take in its tail.", "The rest of the states lies in shells that aren't named, such as most elements' outer s, or in no orbital, as between the atoms. Most metals' empty p shells aren't projected on, so their neighbours' counts and shares take in part of that weight.", "These states are calculated without spin–orbit coupling, which would split Hf 5d and Sb 5p."], "values": {"filled_shells": {"Hf 5d": {"electrons_per_atom": 3.2, "centre_eV": -3.09, "lower_mark_eV": null, "upper_mark_eV": -0.5}, "Ti 3d": {"electrons_per_atom": 3.0, "centre_eV": -2.17, "lower_mark_eV": -5.6, "upper_mark_eV": -0.4}, "Sb 5s": {"electrons_per_atom": 1.5, "centre_eV": -10.05, "lower_mark_eV": -10.8, "upper_mark_eV": -7.7}, "Sb 5p": {"electrons_per_atom": 3.7, "centre_eV": -3.27, "lower_mark_eV": -5.5, "upper_mark_eV": -1.5}, "As 4s": {"electrons_per_atom": 1.5, "centre_eV": -12.31, "lower_mark_eV": -13.1, "upper_mark_eV": -10.3}, "As 4p": {"electrons_per_atom": 3.8, "centre_eV": -4.34, "lower_mark_eV": -6.0, "upper_mark_eV": -2.8}}, "states_at_the_fermi_level_per_eV_per_atom": 0.29, "mean_states_per_eV_per_atom_in_ranges_from_the_fermi_level": {"−1.5 to 0 eV": 0.41, "−0.3 to 0 eV": 0.28, "0 to 0.3 eV": 0.29, "0 to 1.5 eV": 0.7}, "shares_at_the_fermi_level_percent": {"Hf 5d": 59, "Ti 3d": 31, "Sb 5p": 3, "As 4p": 2, "the rest": 4}, "states_at_the_fermi_level_per_eV_per_atom_of_its_element": {"Hf 5d": 0.46, "Ti 3d": 0.73, "Sb 5s": 0.005, "Sb 5p": 0.04, "As 4s": 0.001, "As 4p": 0.025}}, "structure": {"cell": {"a": 3.866, "c": 13.002}, "sites": [["Hf", "1a", 0, 0, 0], ["Hf", "1a", 0, 0, 0.29], ["Hf", "1b", "1/3", "2/3", 0.5113], ["Ti", "1b", "1/3", "2/3", 0.792], ["Sb", "1a", 0, 0, 0.6566], ["Sb", "1b", "1/3", "2/3", 0.1453], ["As", "1c", "2/3", "1/3", 0.4006], ["As", "1c", "2/3", "1/3", 0.8892]], "relaxed_in": "r²SCAN", "starting_structure": "a calculated one from the Open Quantum Materials Database"}, "ground_state": {"method": "r²SCAN", "program": "our DFT code", "energy_above_hull_meV_per_atom": 1, "magnetic_order": "none"}, "notes_on_the_results": {"notes": ["Part of Hf 5d lies far down, among the s bands, which pull its lower mark down to −8.4 eV, so that isn't given as a value.", "Within 1.5 eV of the Fermi level the density of states, per eV and atom and averaged over about 0.1 eV, is highest (1.18) at +1.10 eV. Within 1.5 eV of the Fermi level it is lowest (0.23) at −0.10 eV."]}, "run_times": {"this_property": ["Our DFT code, r²SCAN single point with density of states (8 atoms, 363 k-points, 2,000-point k-mesh for the density of states): 33 s on 16 vCPUs (AMD EPYC)."]}}